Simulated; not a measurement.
{"material": "amorphous Hf₆₀Y₄₀ oxynitride with 42% N", "family": "amorphous high-κ oxides", "design": {"base": "Hf", "second": "Y", "second_percent": 40, "third": null, "third_percent": 0, "fourth": null, "fourth_percent": 0, "nitrogen": 42}, "nominal_atomic_percent": {"Hf": 24.12, "N": 25.12, "O": 34.68, "Y": 16.08}, "method": "One cell of this glass, which learned potentials quenched from the melt and DFT then relaxed. One cell's values scatter about the glass's. Springs kept the hot anions from pairing. So fast a quench leaves more disorder than a real glass has, and the composition may really crystallise or unmix. VASP then calculated the cells in r²SCAN+rVV10 at one k-point, without spin. A cell counts as relaxed if no force is over 0.15 eV/Å. A learned potential proposes how the ions follow a strain or a field, and directions in which it slides are pinned. That can leave one cell's modulus a fifth too high. The moduli are Voigt's averages, an upper bound. Neighbours are counted within 1.32 times the cation's usual distance to its three nearest anions, and their means are over the cations. The mean bond length averages each kind of bond's median. The formation energy is from the elements' crystals and molecules, whose runs had their own cutoff and k-meshes, with no correction. The electrons' responses are plain r²SCAN's. The spectrum is of independent electrons on a finer mesh, with the empty bands raised by HSE06's shift. Tauc's line is fitted where α is 30,000 to 200,000 per cm, and no gap is given where it ends well below the cells' lowest transitions. The index is at 633 nm, from ε∞ in a finite field, with that spectrum's dispersion.", "check_against_measurements": {"summary": "Against measurements on dense films and bulk glasses of oxides and oxynitrides, this method's mean error, and its root-mean-square error in a change, were: density 1% low and 5% (45 cases); Young's modulus 18% low and 21% (29 cases); index 1% high and 3% (34 cases); dielectric constant κ 3% low and 37% (76 cases); Tauc gap 13% low and 23% (31 cases, and 1 with no value). Over amorphous materials of all sorts, they were 1% high and 2% for 50 bond lengths, and 1% high and 13% for 53 coordination numbers. No formation energy or thermal conductivity was compared.", "properties": {"density": {"bar": "met", "least_change_taken_as_resolved": "12%"}, "Young's modulus": {"bar": "missed, with an error in a change of 21% (23% among films), against a bar of 11% and 64% for predicting no change", "least_change_taken_as_resolved": "26%"}, "refractive index": {"bar": "missed, with an error in a change of 4.1% among films, against a bar of 3.5% and 19% for predicting no change", "least_change_taken_as_resolved": "7%"}, "dielectric constant κ": {"bar": "missed, with an error in a change of 37% (45% among films), against a bar of 15% and 90% for predicting no change", "least_change_taken_as_resolved": "57%"}, "Tauc gap": {"bar": "missed, with an error in a change of 23%, against a bar of 9% and 39% for predicting no change", "least_change_taken_as_resolved": "26%"}, "mean bond length": {"bar": "missed, with an error in a change of 2.7% among films, against a bar of 2% and 22% for predicting no change", "least_change_taken_as_resolved": "4%"}, "mean coordination number": {"bar": "missed, with an error in a change of 13% (15% among films), against a bar of 10% and 69% for predicting no change", "least_change_taken_as_resolved": "17%"}}}, "atoms_in_the_cell": {"Hf": 25, "N": 26, "O": 35, "Y": 16}, "density_g_per_cm3": 7.862, "youngs_modulus_gpa": 124.947, "mean_coordination": 5.683, "mean_bond_length_angstrom": 2.203, "formation_energy_ev_per_atom": -2.865, "static_dielectric_constant": 22.646, "refractive_index": 2.338, "tauc_gap_ev": 3.31, "bulk_modulus_gpa": 136.805, "shear_modulus_gpa": 46.353, "electronic_dielectric_constant": 5.143, "hse06_gap_between_levels_at_gamma_ev": 3.04, "failures": [], "structure_from_the_learned_potential": {"cubic_cell_side_angstrom": 11.266, "positions_angstrom": {"Hf": [[4.067, 5.309, 6.425], [1.792, 8.869, 2.736], [5.556, 8.478, 1.46], [10.996, 9.807, 10.775], [11.118, 3.036, 4.308], [5.101, 9.381, 9.436], [0.021, 1.075, 6.982], [7.693, 4.039, 10.428], [7.916, 1.302, 8.918], [6.892, 6.251, 7.838], [1.795, 4.19, 9.21], [7.742, 9.969, 10.922], [5.758, 0.995, 11.167], [4.585, 2.83, 8.87], [3.248, 2.377, 5.731], [0.245, 9.469, 5.49], [10.938, 1.843, 10.037], [5.264, 2.795, 3.274], [1.239, 6.307, 5.283], [2.232, 7.672, 11.123], [9.413, 6.566, 5.472], [0.078, 0.277, 2.212], [4.989, 10.948, 3.286], [0.112, 5.824, 2.19], [6.854, 3.457, 5.675]], "N": [[0.933, 2.158, 8.362], [6.844, 10.521, 8.774], [1.767, 6.987, 1.878], [5.602, 1.286, 1.898], [10.09, 1.483, 3.405], [5.494, 4.791, 8.037], [7.244, 1.863, 6.975], [9.225, 2.859, 9.486], [0.139, 7.901, 10.357], [9.629, 6.423, 1.427], [2.368, 6.209, 9.747], [3.685, 9.692, 2.371], [7.834, 0.671, 11.075], [4.87, 3.665, 5.404], [4.198, 7.29, 0.554], [1.09, 9.734, 1.04], [0.657, 3.941, 2.681], [3.99, 0.938, 10.095], [5.638, 10.074, 0.052], [3.517, 3.734, 10.282], [11.223, 9.824, 3.505], [2.854, 5.452, 4.655], [6.38, 2.57, 9.838], [4.188, 1.273, 4.363], [8.351, 5.602, 9.107], [10.752, 7.821, 6.465]], "O": [[9.505, 9.926, 0.933], [7.466, 10.263, 5.797], [10.971, 6.896, 3.871], [7.506, 8.094, 0.748], [1.854, 1.103, 1.805], [4.001, 3.938, 2.185], [10.441, 1.105, 0.635], [8.108, 5.04, 6.261], [0.89, 0.011, 10.042], [9.116, 9.088, 9.677], [2.922, 3.909, 7.426], [7.961, 7.64, 6.613], [7.069, 1.914, 4.19], [8.348, 3.712, 1.05], [4.169, 9.979, 7.727], [8.316, 7.209, 3.937], [6.485, 5.348, 0.177], [5.202, 7.066, 6.154], [9.849, 0.429, 8.52], [0.718, 3.426, 10.809], [4.906, 9.848, 5.088], [2.407, 6.8, 6.926], [6.756, 4.272, 3.609], [3.958, 1.428, 7.327], [10.821, 4.917, 5.487], [1.387, 10.661, 6.721], [5.824, 7.546, 9.056], [9.959, 2.364, 6.118], [1.232, 2.032, 5.347], [6.623, 9.73, 2.964], [5.707, 7.067, 2.995], [1.915, 8.337, 4.805], [3.016, 9.338, 10.026], [10.088, 10.726, 6.131], [0.155, 5.151, 8.324]], "Y": [[9.463, 8.434, 2.5], [8.618, 0.785, 5.133], [0.756, 7.143, 8.4], [7.496, 5.631, 2.104], [8.439, 1.75, 1.743], [2.965, 10.883, 0.482], [8.713, 9.571, 7.527], [6.588, 8.349, 4.788], [9.216, 7.048, 10.619], [2.571, 0.097, 8.607], [9.699, 4.101, 7.698], [2.235, 3.12, 1.124], [3.593, 8.583, 6.215], [4.653, 5.77, 10.243], [3.789, 6.017, 2.669], [5.721, 0.047, 6.707]]}}, "structure_relaxed_by_dft": {"cubic_cell_side_angstrom": 11.287, "positions_angstrom": {"Hf": [[4.054, 5.329, 6.443], [1.77, 8.83, 2.725], [5.556, 8.51, 1.466], [11.002, 9.854, 10.795], [11.163, 3.042, 4.332], [5.155, 9.385, 9.443], [0.025, 1.069, 6.992], [7.715, 4.041, 10.455], [7.912, 1.311, 8.93], [6.93, 6.26, 7.811], [1.801, 4.208, 9.23], [7.763, 10.016, 10.982], [5.733, 1.011, 11.23], [4.596, 2.846, 8.911], [3.253, 2.349, 5.807], [0.25, 9.505, 5.5], [10.972, 1.858, 10.053], [5.259, 2.776, 3.335], [1.234, 6.324, 5.247], [2.251, 7.709, 11.103], [9.435, 6.562, 5.455], [0.072, 0.246, 2.221], [4.963, 10.938, 3.316], [0.118, 5.79, 2.126], [6.835, 3.497, 5.702]], "N": [[0.945, 2.166, 8.378], [6.87, 10.564, 8.792], [1.766, 6.973, 1.816], [5.379, 1.242, 1.92], [10.127, 1.47, 3.429], [5.526, 4.783, 8.001], [7.263, 1.873, 6.974], [9.24, 2.869, 9.512], [0.146, 7.949, 10.341], [9.638, 6.396, 1.37], [2.401, 6.258, 9.715], [3.676, 9.646, 2.383], [7.836, 0.697, 11.145], [4.831, 3.661, 5.398], [4.225, 7.324, 0.514], [1.09, 9.745, 1.038], [0.698, 3.942, 2.704], [3.957, 1.004, 10.172], [5.645, 10.115, 0.043], [3.534, 3.802, 10.303], [11.227, 9.807, 3.506], [2.898, 5.537, 4.636], [6.395, 2.572, 9.87], [4.265, 1.209, 4.514], [8.371, 5.602, 9.096], [10.8, 7.814, 6.419]], "O": [[9.546, 9.988, 0.972], [7.468, 10.291, 5.802], [10.987, 6.837, 3.809], [7.551, 8.172, 0.819], [1.852, 1.071, 1.843], [4.013, 3.919, 2.217], [10.487, 1.106, 0.624], [8.123, 5.054, 6.264], [0.894, 0.01, 10.055], [9.128, 9.141, 9.719], [2.932, 3.911, 7.451], [7.997, 7.66, 6.603], [7.089, 1.95, 4.176], [8.294, 3.709, 1.078], [4.207, 9.992, 7.751], [8.328, 7.214, 3.93], [6.545, 5.43, 0.136], [5.212, 7.08, 6.204], [9.87, 0.456, 8.54], [0.75, 3.425, 10.836], [4.897, 9.815, 5.111], [2.401, 6.771, 6.912], [6.731, 4.302, 3.654], [3.987, 1.431, 7.411], [10.84, 4.917, 5.494], [1.407, 10.685, 6.746], [5.902, 7.568, 9.067], [10.003, 2.378, 6.131], [1.254, 2.03, 5.363], [6.618, 9.772, 2.985], [5.704, 7.091, 2.988], [1.9, 8.356, 4.806], [3.062, 9.39, 10.046], [10.104, 10.752, 6.152], [0.135, 5.162, 8.382]], "Y": [[9.464, 8.422, 2.473], [8.617, 0.813, 5.168], [0.751, 7.146, 8.395], [7.481, 5.648, 2.11], [8.533, 1.754, 1.744], [2.983, 10.899, 0.516], [8.705, 9.604, 7.544], [6.591, 8.352, 4.801], [9.219, 7.066, 10.603], [2.592, 0.083, 8.658], [9.725, 4.105, 7.708], [2.291, 3.073, 1.115], [3.572, 8.593, 6.247], [4.689, 5.815, 10.227], [3.8, 6.01, 2.64], [5.688, 0.059, 6.666]]}}, "run_times": ["melt and quench on the learned potential PET-MAD-S 1.6 (with VASP's single points, to correct its pressure), 6 runs (97 to 102 atoms): 9,296 to 11,703 s each on 4 vCPUs (AMD EPYC).", "r²SCAN+rVV10 relaxation in VASP, 6 runs (97 to 102 atoms): 612 to 9,118 s each on 16 vCPUs (AMD EPYC).", "r²SCAN response to a field in VASP, 4 runs (97 to 102 atoms): 1,287 to 2,889 s each on 16 vCPUs (AMD EPYC, Intel Xeon).", "r²SCAN+rVV10 force constants in VASP, 4 runs (97 to 102 atoms): 733 to 1,263 s each on 16 vCPUs (AMD EPYC).", "r²SCAN+rVV10 elastic constants in VASP, 6 runs (97 to 102 atoms): 1,063 to 1,943 s each on 16 vCPUs (AMD EPYC, Intel Xeon).", "HSE06 levels in VASP, 4 runs (97 to 102 atoms): 367 to 449 s each on 16 vCPUs (AMD EPYC, Intel Xeon).", "r²SCAN optical spectrum in VASP, 4 runs (97 to 102 atoms): 731 to 2,289 s each on 16 vCPUs (AMD EPYC, Intel Xeon)."]}